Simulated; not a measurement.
{"formula": "Al2VO(BO3)2", "space_group": "R32", "property": "magnetic ordering temperature, exchange couplings and magnons", "method": {"name": "r²SCAN+U (U = 1 eV on V) fit to collinear orders' energies, with a classical Monte Carlo", "program": "The DFT code and UppASD 6.0.2", "known_error": "On oxides and fluorides with a U it was mostly too low, and came within a quarter of the measured ordering temperature for 7 of 9 in our first test but only 1 of 11 in a second, where it gave 0.1 to 2 times the measured one, and it was far too high for a ferromagnetic iodide."}, "notes": ["These values belong to the calculated collinear order, which may well not be the real one, and another order would have others.", "The couplings are from the energies of collinear orders, with the relaxed crystal held. 6 runs were made, in cells of up to 24 atoms. The k-meshes have 32 to 49 points.", "They are fitted to E = −Σ J e·e over pairs of unit vectors, so a positive J favours parallel spins. There are 3 couplings, out to 9.4 Å, which take in those of longer bonds. The fit has no separate term for 2 bonds within that reach, the shortest at 8.10 Å, so their couplings are either missing or taken in by others. They have as many terms as there are energies, so nothing tests the fit.", "The model leaves out anisotropy, which can hold a collinear order against a small gain.", "The Curie–Weiss temperature is much rougher than an ordering temperature, and can have the wrong sign where couplings compete.", "A coupling's neighbours are the number of such pairs that an atom of its first site has, on average.", "With the same couplings, quantum spins S would have mean-field and Curie–Weiss temperatures (S + 1)/S times as large as these classical ones.", "With a U the couplings and magnons may still be too strong. Classical spins order too low, which can hide that in the temperature.", "The remaining notes are on the crystal's structure and ground state.", "In our tests on oxides, the gap in r²SCAN with a U missed measured ones by 0.5 eV on average, and was about as often too wide as too narrow.", "r²SCAN+U can choose the wrong magnetic order, or give one to a crystal that really has none."], "caution": "Some of these results are doubtful; see the notes after them.", "structure": {"cell": {"a": 4.676, "c": 22.91}, "sites": [["Al", "6c", 0, 0, 0.4269], ["V", "3a", 0, 0, 0], ["B", "6c", 0, 0, 0.2704], ["O", "3b", 0, 0, 0.5], ["O", "18f", 0.0063, 0.7102, 0.2713]], "relaxed_in": "r²SCAN+U (U = 1 eV on V)", "starting_structure": "a calculated one from the Open Quantum Materials Database"}, "values": {"neel_temperature_K": null, "mean_field_temperature_K": null, "curie_weiss_temperature_K": -19, "model_keeps_the_order": false, "magnon_bandwidth_meV": null, "mean_spins_with_what_they_induce_μB": {"V": 3.0}, "chief_couplings": [{"pair": "V–V", "distance_Å": 4.68, "neighbours": 6, "spins": "67% opposed", "J_meV": -0.84}, {"pair": "V–V", "distance_Å": 8.1, "neighbours": 6, "spins": "33% opposed", "J_meV": 0.0}, {"pair": "V–V", "distance_Å": 9.35, "neighbours": 6, "spins": "opposed", "J_meV": 0.0}]}, "ground_state": {"method": "r²SCAN+U", "program": "dft", "energy_above_hull_meV_per_atom": 89, "magnetic_order": "antiferromagnetic"}, "notes_on_the_results": {"notes": ["All of one atom's couplings add up to: V +1.67 meV. In such a sum each counts as positive where it favours this order. In the model, parallel spins lie 3.3 meV per spin above this order, with the structure held.", "Cooled in UppASD, the model ends in a spiral or canted state, 0.42 meV per spin below this order. That gain is 33.3% of the cooled state's energy. In that state the V–V pairs at 4.68 Å that are parallel in this order have a mean cosine of −0.50, and the V–V pairs at 4.68 Å that are opposed in this order have a mean cosine of −0.50.", "In a classical Monte Carlo (UppASD) the cooled state orders at 3.0 K, against 9.7 K in mean field. Since that state isn't the collinear order that was calculated, neither of its temperatures is given as a value. In one direction its order has next to no stiffness, since its layers or chains are hardly coupled or since couplings cancel, and a lone layer or chain of such spins never quite orders. So the Monte Carlo's figure is only an estimate: the temperature at which the order spreads across the finite sample that was simulated, or across one of its layers. Whether and where the real crystal orders would depend on its anisotropy and on quantum fluctuations, which are left out."]}, "run_times": {"this_property": ["r²SCAN+U single point, 6 runs (24 atoms, spin-polarised): from 18 s (49 k-points) to 26 s (36 k-points) on 4 vCPUs (AMD EPYC), summing to 2.2 min.", "UppASD, classical Heisenberg Monte Carlo temperature scan with the model's ground state (2 spins and 18 couplings per cell, supercells of some thousands of spins): 76 s on 16 vCPUs (Intel Xeon).", "Together these used 29 vCPU-minutes."]}}